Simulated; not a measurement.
{"fragment": "SiH2CH3", "formula": "SiCH5", "covered_by": "(Cp)*, 3 in the cell, or 1.9 a nm²", "abbreviations": {"Cp": "cyclopentadienyl, C5H5"}, "face": "CoSi(100)", "about": "Part of a network of reactions for the thermal atomic layer deposition of CoSi on itself. The slab was cut from the crystal at rev-vdW-DF2's lattice (a = 4.419 Å), and is 7.5 Å thick, with its lowest 50% of atoms held and Co and Si outermost. In rev-vdW-DF2 it had the lowest surface energy, by only 1 to 3%, of 29 endings of 6 low-index faces that aren't polar, each in its smallest cell, at chemical potentials midway between those of the film's equilibria with its two neighbouring solids. In rev-vdW-DF2's tests of this slab with Cl, CO and an adatom, a finer k-mesh than the energies' moved an energy of adsorption by up to 0.008 eV (0.5%), a wider cell (where the site was the same) by 0.005 eV (0.3%), and more held layers by 0.01 eV (0.7%), where the percentages are of those energies' mean size. The clean slab has no moment in rev-vdW-DF2, but r²SCAN+rVV10 has a magnetic state that is 20 meV an atom lower, which isn't used.", "method": "Plane-wave PAW DFT in our DFT code. rev-vdW-DF2 made the structures and vibrations, from starts that learned potentials proposed, and r²SCAN+rVV10, optB88-vdW and RPBE are single points on those structures. optB88-vdW is close kin to rev-vdW-DF2, so their agreement shows little. RPBE has no dispersion, so it binds large fragments too weakly, to the slab and to each other. A star marks what is adsorbed. Energies are electronic, with no zero-point energy unless they say so. PET-MAD ran with D3 dispersion. The slab is Co64Si64, with its lowest 64 atoms held, in a cell of 1.56 nm² by 25 Å, with a dipole correction. Its k-mesh is 2×2 shifted for structures and 2×2 shifted for energies, which are extrapolated from a Gaussian smearing of 0.2 eV. Each energy had a search for lower electronic states. rev-vdW-DF2's also tested for a magnet, and the other methods have spin only where it found one. In a bond or a structure the slab's atoms are marked (s) and the layer's (l), and z is from the slab's highest atom under the layer alone. Atoms count as bonded within 1.22 times the sum of their covalent radii plus 0.1 Å, and hollows of different stacking aren't told apart. Wavenumbers are with the slab held still, so by the reduced mass the stretch of a bond to one of its atoms is too low, by up to about half where that atom is much the lighter. The layer is held still too, so the stretch of a heavy atom's bond to one of its light atoms can be several times too low. The layer's copies are spectators, and whatever the equation names is added to them. Every structure has that same count, which stay whole on the slab but are arranged anew, and its energy is taken against the layer alone, as its own search arranged it, which needn't be the lowest way. What is added can squeeze the spectators into the rest of a small cell, which can cost more than on a wide face at this coverage. Only a metal atom that is added, bare or in a complex, may bond to spectators, and not if one of its ligands is their like. Any other bond to one counts as another species, and so as another step. Whether such a layer would form, or last at a process's temperature, isn't tested here.", "the_layer_alone_in_rev-vdW-DF2": {"copies_by_their_bonds": {"C to 1 Co (×2); C to 1 Si": 3}}, "known_errors": ["Against 9 binding energies of H, O and small molecules on Ru, Rh and Ir, derived from measurements, the mean absolute error was 0.33 eV (29% of the mean size) in rev-vdW-DF2, 0.49 (43%) in r²SCAN+rVV10, 0.33 (29%) in optB88-vdW and 0.29 (25%) in RPBE. In rev-vdW-DF2, all of them were too strong. RPBE's error is mostly that of NH₃ and two alkanes, which it binds too weakly or not at all. In rev-vdW-DF2, 7 differences between them of over 0.2 eV (0.61 on average) were 25% off, and 100% had the right sign. So rev-vdW-DF2 missed our pass mark (0.2 eV and 25%, with differences under 50% off and 85% right in sign). Trends between faces are barely tested. No measured case had a halogen, a precursor or a large ligand, or was on Mo or a compound.", "That check is of clean faces. Among spectators only two values were checked, water's binding among O on Ru and CO's barrier to burning among O on Rh (with 0.44 of a layer, against the measured 0.5), and the mean absolute error was 0.18 eV (20% of the mean size) in rev-vdW-DF2, 0.33 (37%) in r²SCAN+rVV10, 0.18 (21%) in optB88-vdW and 0.27 (30%) in RPBE. These are too few for a pass.", "A lower arrangement may exist. A fragment that is no step's reactant has seldom had such a start.", "Of 161 random states and tops on covered faces, a search twice as long from another seed found one lower by over 0.1 eV for 29 (18%), by 1.12 eV at most, and only a higher one for 25. It found one for 1 of the 2 that had none.", "In 14 random cases with no spin in the narrower cells, VASP's r²SCAN+rVV10 gave the saddles' heights over their two ends within 0.008 eV of this program's on average (1.0% of their mean size), and 0.04 eV at worst."], "search": "The learned potential PET-MAD relaxed 72 starts, and then 32 changes to the lowest. Some were set aside, as it bonded to a spectator (10 starts); it broke up (1 start). Another learned potential relaxed the lowest again. DFT relaxed 4 of the proposed structures.", "reaction": "CH4(g) + SiH4(g) → SiH2CH3* + 1.5 H2(g)", "its_energy_eV": {"covered": {"rev-vdW-DF2": -1.07, "r²SCAN+rVV10": -1.25, "optB88-vdW": -0.95, "RPBE": -0.21, "range": "1.04 eV, 120% of their mean size (0.30 eV without RPBE)", "signs": "agree"}, "clean": {"rev-vdW-DF2": -1.02, "r²SCAN+rVV10": -1.25, "optB88-vdW": -0.86, "RPBE": -0.24}}, "rise_from_the_clean_face_eV": {"rev-vdW-DF2": -0.05, "r²SCAN+rVV10": 0.0, "optB88-vdW": -0.09, "RPBE": 0.03, "range": "0.12 eV, of values near zero (0.09 eV without RPBE)", "signs": "too near zero to tell"}, "in_rev-vdW-DF2": {"bonded": "Si to 2 Co and 2 Si; H to 1 Co", "bonded_on_the_clean_face": "Si to 2 Co and 2 Si; H to 1 Co", "bonds_to_the_slab_Å": {"Si5–Co(s)": [2.27, 2.38], "Si5–Si(s)": [2.73, 2.86], "H7–Co(s)": [1.57]}, "own_bonds_Å": {"C1–H2": 1.1, "C1–H3": 1.1, "C1–H4": 1.1, "C1–Si5": 1.9, "Si5–H6": 1.51, "Si5–H7": 1.76}, "bader_charge_e": 0.07, "bader_charges_e": {"C1": -0.69, "H2": 0.01, "H3": 0.01, "H4": 0.02, "Si5": 1.81, "H6": -0.65, "H7": -0.43}, "work_function_eV": {"the_layer_alone": 4.33, "with_it": 4.26}, "wavenumbers_cm-1": "71 112 118 188 206 291 456 630 661 685 738 887 930 1226 1390 1393 1666 2011 2927 3003 3009", "to_the_nearest_spectators_Å": ["H3–H(l) 2.27", "H6–H(l) 2.87", "H3–H(l) 4.66"], "structure_Å": "C1 0.00 0.00 2.81; H2 -0.97 -0.46 2.58; H3 -0.17 1.06 3.04; H4 0.41 -0.48 3.72; Si5 1.27 -0.18 1.42; H6 2.55 0.31 2.07; H7 1.60 -1.90 1.51; Co(s) 0.88 0.59 -0.81; Si(s) 3.04 -0.34 -0.82; Si(s) -0.76 -0.98 -0.22; Co(s) 1.47 -1.90 -0.06; H(l) 0.37 3.03 2.04; H(l) 4.74 -1.51 2.38; H(l) -3.51 4.22 2.31"}, "notes": ["Some of the clean face's values are from a cell of another width."], "run_times": ["a search for a fragment's layers with the learned potential PET-MAD (228 atoms): 5,561 s on 16 vCPUs (AMD EPYC).", "anneals by molecular dynamics, and relaxations with a learned potential, and not DFT (158 atoms): 165 s on one shared H100.", "relaxations with a learned potential, and not DFT, 2 runs (158 to 165 atoms): 2 to 3 s each on one shared H100.", "rev-vdW-DF2 relaxation of a slab in our DFT code, 8 runs (158 to 165 atoms): 200 to 632 s each on 16 vCPUs (AMD EPYC, Intel Xeon).", "rev-vdW-DF2 single point on a slab in our DFT code, with a search for lower electronic states, 3 runs (158 to 165 atoms): 77 to 3,069 s each on 16 vCPUs (AMD EPYC).", "a search for a fragment's poses with the learned potential PET-MAD (135 atoms): 248 s on 16 vCPUs (AMD EPYC).", "a search for a fragment's poses among spectators with the learned potential PET-MAD (165 atoms): 970 s on 16 vCPUs (Intel Xeon).", "r²SCAN+rVV10 single point on a slab in our DFT code, with a search for lower electronic states, 2 runs (158 to 165 atoms): 274 to 296 s each on 16 vCPUs (AMD EPYC).", "optB88-vdW single point on a slab in our DFT code, with a search for lower electronic states, 2 runs (158 to 165 atoms): 69 to 74 s each on 16 vCPUs (AMD EPYC, Intel Xeon).", "RPBE single point on a slab in our DFT code, with a search for lower electronic states, 2 runs (158 to 165 atoms): 37 to 49 s each on 16 vCPUs (AMD EPYC).", "rev-vdW-DF2 force constants of an adsorbate by finite differences in our DFT code, 2 runs (165 atoms): 876 to 1,212 s each on 16 vCPUs (AMD EPYC, Intel Xeon)."]}